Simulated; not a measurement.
{"film": "amorphous InGaZnO₄ of low density (5.53 g/cm³)", "defect": "one added H", "method": "Plane-wave PAW DFT in VASP 6.6.1, with the potentials In_d, Ga_d_GW, Zn, O and H, at 450 eV, in a periodic amorphous cell of about 72 metal atoms, made self-consistent at the one k-point (¼, ¼, ¼). Each run begins with a rough one in PBEsol, which in a charged cell gives a BRMIX warning, as it starts from neutral atoms. Every run is a single point at a structure that r²SCAN relaxed in our DFT code, in a cell that a learned potential had quenched. A defect's structure is a minimum from a search about one site. It needn't be the lowest there, nor its charge the stable one. The cell has one defect for about 100 O, and a uniform background cancels any charge. Its O are matched to the perfect film's by the least movement, which also names any vacant site, and a distance from the defect is from the nearest of that site and its H. r²SCAN and LAK are meta-GGAs, and HSE06 is a screened hybrid. A shift is a core electron's binding energy, as XPS sees it, less its element's mean in the perfect cell. An initial-state shift has no hole, and is that of the depth of r²SCAN's 1s level, for the metals too. A shift with the hole comes from the cost in total energy of taking an electron from one atom's O 1s, In 3d, Ga 2p or Zn 2p shell and out of the cell, while the valence electrons relax, without spin, and the atoms and the other core electrons are held. That cost less the 1s level's depth is set against its mean over eight O, or two atoms of that metal, drawn at random from the perfect cell, and the difference is added to the initial-state shift. A defect's cell is aligned with the perfect one on the levels of the half of the atoms that lie furthest from the defect. The atoms described are any hydroxyl's O, the nearest metal to any H on metal and, where electrons are trapped, the nearby metal or pair of metals whose spheres gain most s electrons in r²SCAN. Beside an H, those must also match the metals that hold the electrons in our DFT code. If that leaves no O or no metal, the most changed one is added, which is that within 4 Å whose 1s level the defect moves most, up or down. In, Ga and Zn count as bonded to O within 2.65, 2.35 and 2.5 Å, and to H within 2.45, 2.2 and 2.25, and H to O within 1.3.", "film's_making": "The film is modelled by 8 cubic, periodic and stoichiometric cells of 168 atoms, with no surface and no hydrogen of their own. A learned potential cooled each from a melt, at 10 K/ps from 1,900 to 700 K, in a swollen box that it then released, which left it less dense, with wider voids. r²SCAN relaxed the cells to zero pressure, though a cube keeps a shear stress of about 1 GPa, and aged them: it put a vacancy (neutral, and +2) or a proton at each O, or a hydride beside each metal atom, relaxed, undid that and relaxed again, and kept any form that was over 0.04 eV lower with no O–O or metal–metal bond. A wider search can still find lower ones. A sputtered or ALD film isn't made so, and its structure may differ.", "known_errors": "An initial-state shift can have the wrong sign beside a defect: in our first 450 or so defects, r²SCAN's hole added 0.4 to 1.0 eV at a hydroxyl, and took 0.3 to 1.0 eV from a metal with trapped electrons, 0.2 ± 0.1 from a hydride's metal and 0.1 ± 0.2 from an O beside a vacancy. Beside a charged defect that was alone, with no free carriers, the shifts would be roughly 0.2 eV higher for each positive charge and lower for each negative one, which can be 100% of them, and that isn't added. The few drawn atoms leave the zero of the shifts with a hole unsure by about 0.04 eV, or 8% of a shift of 0.5 eV. In five defects' cells, a cutoff of 600 eV or four k-points moved r²SCAN's shifts by at most 0.01 eV, or 2% of their mean size. Between gases, such shifts were within about 5% of those of PySCF with all electrons, though each metal had only two or three gases. No larger cell was tried, and no second code has repeated a film.", "lab_check": "Against hydroxyls' measured O 1s shifts in eight crystalline hydroxides and oxyhydroxides, r²SCAN's were 14% (0.16 eV) off on average, mostly too small, which passes our bar of 25%. LAK's and HSE06's were 12% off. In amorphous InGaZnO₄, ZnGa₂O₄ and ZnAl₂O₄, seven separations of O 1s from a metal's line, less the same in that metal's own oxide, were 92% (0.23 eV) off in r²SCAN, which misses that bar, though the sources themselves scatter by 0.1 to 0.3 eV. The shifts of metal–metal bonds in GaSe and InSe had the right sign and were 33% too small, but are too few for a test. No shift at a vacancy or a hydride was checked.", "series": "XPS shifts: added H atoms in amorphous InGaZnO₄ of low density (5.53 g/cm³)", "cell": {"name": "cell 7, site 120", "atoms_with_no_defect": "In24 Ga24 Zn24 O96", "side_Å": 13.14, "film's_density_g/cm³": 5.53}, "charge": "+1", "hydrogen_is": "a hydroxyl", "atoms_within_4_Å_of_the_defect_or_described_below,_by_their_numbers_in_this_cell,_xyz_in_Å": "H 168: 0.00 0.00 0.00; O 150: -0.01 0.58 0.78; O 121: 0.52 0.61 -1.83; Zn 52: 1.32 1.82 -0.29; Zn 69: -1.92 0.90 1.05; O 100: -1.17 -1.82 -1.30; In 23: 1.10 -0.84 2.14; O 135: 2.24 -1.17 0.41; Ga 24: -0.37 -0.83 -2.59; O 84: -0.39 -2.21 1.70; O 161: -3.10 0.17 -0.39; O 78: 3.03 1.47 0.51; Ga 30: -2.92 -1.60 -0.77; In 22: -0.68 -3.48 0.03; O 116: 0.26 3.59 -0.02; Ga 27: 2.47 -2.73 -0.53; O 162: 0.25 0.51 3.68; O 92: -2.67 -0.08 2.61; Ga 39: 1.56 1.35 -3.15; O 148: -2.68 2.83 0.09; O 107: -1.67 2.61 2.38; O 114: 1.06 -3.62 -1.23; O 125: -1.82 -0.02 -3.53", "atoms": [{"line": "O 1s of atom 150", "is": "a hydroxyl's O", "neighbours_(and_how_many_O_each_metal_has)": "Zn at 1.96 Å (5 O), Zn at 2.11 Å (5 O), In at 2.26 Å (5 O); H at 0.974 Å", "from_the_defect_Å": 0.97, "in_the_perfect_film": "Zn at 1.91 Å (5 O), Zn at 1.95 Å (5 O), In at 2.19 Å (6 O), In at 2.49 Å (5 O)", "moved_from_there_Å": 0.73, "initial-state_shift_in_r²SCAN_eV": 0.89, "of_which_the_change_from_the_perfect_film_eV": 1.29, "shift_with_the_hole_eV": {"r²SCAN": 1.62, "LAK": 1.74, "HSE06": 1.61}}, {"line": "Zn 2p of atom 52", "is": "the most changed metal within 4 Å", "neighbours": "O at 1.92, 2.08, 2.11, 2.12 and 2.17 Å; nearest metal Ga at 2.90 Å", "from_the_defect_Å": 2.27, "in_the_perfect_film": "O at 1.95, 1.95, 2.02, 2.24 and 2.30 Å; nearest metal Ga at 2.87 Å", "moved_from_there_Å": 0.17, "initial-state_shift_in_r²SCAN_eV": 0.07, "of_which_the_change_from_the_perfect_film_eV": 0.43, "shift_with_the_hole_eV": {"r²SCAN": 0.19, "LAK": 0.24, "HSE06": 0.18}}], "other_atoms_within_4_Å": {"columns": "the atom (and its neighbours), its distance from the defect in Å, its initial-state shift in r²SCAN, and the change in that from the perfect film, in eV", "rows": ["O 121 (Ga2Zn) 2.00 0.02 0.04", "Zn 69 (5 O) 2.37 0.39 0.01", "O 100 (InGa2) 2.53 0.01 0.14", "In 23 (5 O, was 6 O) 2.55 0.05 0.18", "O 135 (In2Ga) 2.56 -0.41 0.05", "Ga 24 (4 O) 2.74 -0.07 0.08", "O 84 (In3) 2.82 -0.64 -0.03", "O 161 (Ga2Zn) 3.13 0.41 -0.06", "O 78 (InGaZn) 3.40 -0.45 0.24", "Ga 30 (4 O) 3.42 0.15 0.00", "In 22 (6 O) 3.55 -0.37 -0.06", "O 116 (In2GaZn) 3.60 0.80 0.47", "Ga 27 (4 O) 3.71 -0.49 0.02", "O 162 (In2GaZn) 3.73 0.36 0.21", "O 92 (In2GaZn) 3.73 0.24 0.08", "Ga 39 (4 O) 3.76 -0.04 0.09", "O 148 (Ga3Zn) 3.90 0.24 0.19", "O 107 (In2GaZn) 3.91 0.68 0.50", "O 114 (InGa2) 3.97 -0.11 -0.02", "O 125 (InGa2) 3.97 0.52 0.05"]}, "initial-state_shifts_in_r²SCAN_of_the_cell's_95_O_other_than_a_hydroxyl's": {"mean_change_from_the_perfect_film_of_the_13_within_4_Å_eV": 0.14, "greatest_eV": {"here": 0.8, "at_the_same_sites_in_the_perfect_film": 0.65}, "number_over_+0.8_eV": {"here": 0, "at_the_same_sites_in_the_perfect_film": 0}}, "rough_addition_to_the_shifts_beside_the_defect_if_it_were_alone,_with_no_background_or_free_carriers,_as_a_point_charge_in_the_film's_calculated_static_permittivity_eV": 0.23, "mean_seconds_for_one_hole_on_16_vCPUs,_with_the_last_two_starting_from_r²SCAN's_orbitals": {"the start in PBEsol": 311, "r²SCAN": 610, "LAK": 638, "HSE06": 3114}, "run_times": ["r²SCAN ground state, with core levels and field gradients, in VASP, 2 runs (168 to 169 atoms): 681 to 738 s each on 16 vCPUs (Intel Xeon).", "single points with a core hole in r²SCAN, then LAK, then HSE06, in VASP, 2 runs (169 atoms): 4,635 to 4,717 s each on 16 vCPUs (AMD EPYC).", "LAK ground state, with core levels and field gradients, in VASP (169 atoms): 1,025 s on 16 vCPUs (AMD EPYC).", "HSE06 ground state, with core levels and field gradients, in VASP (169 atoms): 2,963 s on 16 vCPUs (Intel Xeon)."]}